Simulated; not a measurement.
{"formula": "ScFe4Zn", "space_group": "F-43m", "property": "magnetic ground state among collinear orders", "method": {"name": "r²SCAN", "program": "dft", "known_error": "On metals of V to Ni other than oxides and halides in our tests, it told rightly whether a magnet has a net moment or is an antiferromagnet in 82 of 96, made strong magnets' net moments 14% too large on average, and gave moments to 13 of 22 that have no magnetic order. Its competing phases and elements may have used any of our builds. Put on one zero, their energies agreed within 0.13 meV per atom in nine of ten, but about one magnetic run in fifty ended in another state."}, "notes": ["The moments are spins alone, and a site's is that within a sphere whose radius is about 0.4 of its atom's shortest bond.", "Moments that are too large can reverse the polarisation's sign, as they do in iron.", "r²SCAN puts the magnetic metals Cr, Fe and Co too low in energy beside many of their compounds, so one that has been made can seem unstable, most of all where that element is among its competing phases.", "In our tests r²SCAN made most magnetic metals' net moments too large, a few by over half. A weak moment can be several times too large, and even a large one may not be real."], "caution": "Some of these results are doubtful; see the notes after them.", "values": {"magnetic_order": "ferromagnetic", "kind_of_order_is_decided_in_this_method": true, "net_moment_μB_per_formula_unit": 9.02, "magnetisation_T": 1.26, "site_moments_μB": {"Sc": -0.5, "Fe": 2.6, "Zn": -0.13}, "spin_polarisation_at_fermi_level_percent": -40, "list_of_orders": [{"order": "parallel spins", "energy_meV_per_magnetic_atom": 0}, {"order": "spins opposed in none of the Fe–Fe pairs at 2.44 Å and half at 2.46 Å", "energy_meV_per_magnetic_atom": 57}, {"order": "spins opposed in none of the Fe–Fe pairs at 2.44 Å and 2/3 at 2.46 Å", "energy_meV_per_magnetic_atom": 96}, {"order": "spins opposed in 2/3 of the Fe–Fe pairs at 2.44 Å and none at 2.46 Å", "energy_meV_per_magnetic_atom": 137}]}, "structure": {"cell": {"a": 6.929}, "sites": [["Sc", "4a", 0, 0, 0], ["Fe", "16e", 0.6256, 0.6256, 0.6256], ["Zn", "4c", 0.25, 0.25, 0.25]], "relaxed_in": "r²SCAN", "starting_structure": "a calculated one from the Alexandria database"}, "ground_state": {"method": "r²SCAN", "program": "dft", "energy_above_hull_meV_per_atom": 113}, "notes_on_the_results": {"notes": ["By their coarse meshes of k-points, the list's energies can be several meV off.", "The polarisation is averaged over about 0.1 eV, and is negative since it favours the minority spin.", "The opposed moments on Sc are too small to count in the order's name, and over 0.5 μB they would make it ferrimagnetic.", "This is the lowest state found from nine collinear starts. The list's distances and energies, per Fe, are from rougher runs with fewer k-points, on the structure relaxed from parallel spins. With the two compared states relaxed and with the full k-points, the best other state lies 51 meV per Fe higher. The list leaves out further states, from +145 up."]}}